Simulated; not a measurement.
{"material": "amorphous Zn₈₀Sn₂₀ oxide", "family": "amorphous oxide semiconductors", "design": {"base": "Zn", "second": "Sn", "second_percent": 20, "third": null, "third_percent": 0, "fourth": null, "fourth_percent": 0}, "nominal_atomic_percent": {"O": 54.55, "Sn": 9.09, "Zn": 36.36}, "method": "One cell of this glass, which learned potentials quenched from the melt and DFT then relaxed. One cell's values scatter about the glass's. Springs kept the hot anions from pairing. So fast a quench leaves more disorder than a real glass has, and the composition may really crystallise or unmix. VASP then calculated the cells in r²SCAN+rVV10 at one k-point, without spin. A cell counts as relaxed if no force is over 0.15 eV/Å. A learned potential proposes how the ions follow a strain or a field, and directions in which it slides are pinned. That can leave one cell's modulus a fifth too high. The moduli are Voigt's averages, an upper bound. Neighbours are counted within 1.32 times the cation's usual distance to its three nearest anions, and their means are over the cations. The mean bond length averages each kind of bond's median. The formation energy is from the elements' crystals and molecules, whose runs had their own cutoff and k-meshes, with no correction. The electrons' responses are plain r²SCAN's. ε∞ is from our DFT code, by perturbation theory on a 3×3×3 mesh, with the cells as VASP had relaxed them. The ions' part of κ is VASP's, with Born charges from a finite field at one k-point. The spectrum is VASP's, of independent electrons on a 3×3×3 mesh, with the empty bands raised by HSE06's shift. Tauc's line is fitted where α is 30,000 to 200,000 per cm, and no gap is given where it ends well below the cells' lowest transitions. The index is at 633 nm, from our DFT code's ε∞, with that spectrum's dispersion.", "check_against_measurements": {"summary": "Against measurements on dense films and bulk glasses of oxides and oxynitrides, this method's mean error, and its root-mean-square error in a change, were: density 1% low and 5% (45 cases); Young's modulus 18% low and 21% (29 cases); index 1% high and 3% (34 cases); dielectric constant κ 3% low and 37% (76 cases); Tauc gap 13% low and 23% (31 cases, and 1 with no value). Over amorphous materials of all sorts, they were 1% high and 2% for 50 bond lengths, and 1% high and 13% for 53 coordination numbers. No formation energy or thermal conductivity was compared. Those cases had ε∞ from VASP's finite field at one k-point, so the index and κ with our DFT code's ε∞ haven't been compared with measurements.", "properties": {"density": {"bar": "met", "least_change_taken_as_resolved": "12%"}, "Young's modulus": {"bar": "missed, with an error in a change of 21% (23% among films), against a bar of 11% and 64% for predicting no change", "least_change_taken_as_resolved": "26%"}, "refractive index": {"bar": "missed, with an error in a change of 4.1% among films, against a bar of 3.5% and 19% for predicting no change", "least_change_taken_as_resolved": "7%"}, "dielectric constant κ": {"bar": "missed, with an error in a change of 37% (45% among films), against a bar of 15% and 90% for predicting no change", "least_change_taken_as_resolved": "57%"}, "mean bond length": {"bar": "missed, with an error in a change of 2.7% among films, against a bar of 2% and 22% for predicting no change", "least_change_taken_as_resolved": "4%"}, "mean coordination number": {"bar": "missed, with an error in a change of 13% (15% among films), against a bar of 10% and 69% for predicting no change", "least_change_taken_as_resolved": "17%"}}}, "atoms_in_the_cell": {"O": 54, "Sn": 9, "Zn": 36}, "density_g_per_cm3": 5.787, "youngs_modulus_gpa": 103.359, "mean_coordination": 4.533, "mean_bond_length_angstrom": 2.011, "formation_energy_ev_per_atom": -1.607, "static_dielectric_constant": 12.239, "refractive_index": 2.111, "bulk_modulus_gpa": 111.757, "shear_modulus_gpa": 38.399, "electronic_dielectric_constant": 4.193, "hse06_gap_between_levels_at_gamma_ev": 2.431, "failures": [], "structure_from_the_learned_potential": {"cubic_cell_side_angstrom": 10.745, "positions_angstrom": {"O": [[5.798, 7.69, 0.947], [2.028, 2.201, 1.788], [4.72, 5.703, 6.478], [2.811, 2.534, 4.324], [0.419, 10.098, 0.64], [2.5, 2.885, 7.005], [9.142, 4.907, 0.047], [5.321, 3.012, 5.847], [9.86, 9.489, 5.356], [3.831, 8.184, 6.039], [7.165, 1.636, 0.257], [2.118, 6.005, 7.583], [2.509, 5.249, 4.508], [10.485, 4.631, 7.885], [8.016, 2.711, 8.763], [8.178, 7.822, 10.068], [1.653, 0.052, 5.864], [10.346, 0.442, 3.219], [9.959, 6.053, 4.913], [4.682, 0.186, 6.354], [7.241, 8.233, 4.388], [7.502, 0.703, 4.047], [10.233, 7.842, 2.041], [0.84, 6.915, 10.346], [6.593, 8.331, 7.095], [7.65, 10.292, 9.276], [10.208, 0.032, 8.588], [5.117, 9.406, 9.396], [9.875, 7.743, 7.78], [7.832, 9.955, 1.558], [8.189, 3.349, 5.657], [10.441, 1.935, 10.729], [8.31, 2.605, 2.489], [5.359, 1.278, 8.642], [5.257, 10.351, 1.24], [0.796, 5.123, 1.934], [4.481, 2.375, 0.152], [5.589, 4.279, 8.471], [2.95, 10.117, 3.387], [7.943, 5.455, 7.485], [4.846, 7.553, 3.529], [2.663, 7.471, 1.69], [0.138, 3.25, 4.198], [3.435, 4.72, 1.963], [2.661, 0.913, 9.415], [6.283, 4.292, 0.597], [7.97, 6.12, 2.26], [7.383, 0.361, 6.565], [1.218, 7.868, 4.639], [6.648, 5.72, 4.951], [10.061, 1.572, 6.017], [5.272, 1.937, 2.949], [3.894, 6.075, 10.072], [1.69, 4.125, 10.124]], "Sn": [[6.455, 4.463, 6.544], [9.23, 2.031, 4.187], [6.671, 9.208, 10.736], [5.591, 7.41, 5.493], [2.294, 5.795, 0.468], [1.789, 3.8, 3.135], [6.112, 2.84, 9.735], [6.837, 0.965, 2.099], [6.066, 10.237, 7.804]], "Zn": [[10.661, 10.571, 6.757], [8.84, 4.49, 8.939], [10.329, 7.721, 5.875], [9.348, 9.158, 9.091], [9.64, 9.67, 2.107], [2.6, 2.5, 10.621], [4.351, 0.335, 10.303], [0.426, 1.118, 1.611], [1.104, 8.38, 0.917], [3.331, 9.893, 5.386], [7.919, 7.267, 8.049], [0.463, 6.533, 8.489], [6.656, 7.563, 2.646], [1.325, 1.993, 5.608], [9.678, 4.586, 6.13], [3.653, 1.459, 7.615], [7.983, 4.277, 1.602], [4.004, 5.765, 8.235], [5.563, 5.985, 0.202], [5.982, 1.344, 5.251], [4.881, 3.431, 1.766], [8.0, 9.821, 5.147], [3.609, 3.907, 5.618], [0.358, 6.647, 3.335], [8.791, 1.216, 9.913], [8.466, 1.891, 7.093], [8.262, 6.303, 4.158], [0.896, 0.382, 9.763], [4.063, 8.952, 2.225], [0.896, 9.838, 4.243], [1.573, 4.11, 8.093], [10.678, 3.819, 0.275], [3.46, 6.336, 3.211], [3.432, 1.179, 3.042], [2.407, 6.857, 5.86], [9.184, 6.77, 0.743]]}}, "structure_relaxed_by_dft": {"cubic_cell_side_angstrom": 10.714, "positions_angstrom": {"O": [[5.782, 7.661, 0.952], [1.996, 2.217, 1.79], [4.689, 5.663, 6.439], [2.746, 2.513, 4.334], [0.364, 10.091, 0.578], [2.505, 2.886, 7.001], [9.115, 4.9, 0.02], [5.301, 2.984, 5.84], [9.838, 9.442, 5.273], [3.846, 8.162, 6.061], [7.141, 1.616, 0.259], [2.108, 6.0, 7.581], [2.475, 5.229, 4.508], [10.453, 4.584, 7.776], [7.973, 2.702, 8.733], [8.173, 7.807, 10.062], [1.653, 0.004, 5.881], [10.325, 0.472, 3.202], [9.962, 6.052, 4.89], [4.691, 0.188, 6.319], [7.228, 8.179, 4.386], [7.475, 0.681, 4.027], [10.208, 7.844, 2.042], [0.81, 6.896, 10.321], [6.581, 8.31, 7.073], [7.628, 10.258, 9.258], [10.154, 0.067, 8.536], [5.099, 9.361, 9.37], [9.854, 7.759, 7.76], [7.79, 9.923, 1.567], [8.177, 3.325, 5.644], [10.405, 1.962, 10.665], [8.275, 2.594, 2.476], [5.352, 1.258, 8.627], [5.219, 10.321, 1.253], [0.776, 5.112, 1.916], [4.468, 2.355, 0.179], [5.494, 4.219, 8.439], [2.916, 10.095, 3.374], [7.832, 5.458, 7.549], [4.825, 7.532, 3.533], [2.64, 7.48, 1.68], [0.058, 3.352, 4.221], [3.412, 4.727, 1.975], [2.66, 0.93, 9.384], [6.272, 4.27, 0.587], [7.965, 6.093, 2.265], [7.394, 0.349, 6.552], [1.264, 7.845, 4.617], [6.628, 5.67, 4.936], [10.071, 1.56, 5.985], [5.243, 1.938, 2.966], [3.893, 6.081, 10.045], [1.695, 4.139, 10.094]], "Sn": [[6.452, 4.426, 6.537], [9.188, 2.015, 4.171], [6.65, 9.177, 10.712], [5.585, 7.366, 5.487], [2.294, 5.805, 0.467], [1.75, 3.803, 3.148], [6.087, 2.824, 9.717], [6.794, 0.963, 2.096], [6.057, 10.202, 7.78]], "Zn": [[10.602, 10.482, 6.718], [8.843, 4.468, 8.871], [10.328, 7.695, 5.862], [9.351, 9.147, 9.113], [9.588, 9.654, 2.128], [2.599, 2.516, 10.593], [4.315, 0.314, 10.275], [0.4, 1.124, 1.571], [1.084, 8.394, 0.895], [3.331, 9.852, 5.381], [7.895, 7.263, 8.054], [0.438, 6.509, 8.462], [6.642, 7.523, 2.644], [1.345, 1.939, 5.66], [9.867, 4.423, 5.933], [3.701, 1.501, 7.574], [7.975, 4.263, 1.589], [3.997, 5.711, 8.216], [5.571, 5.964, 0.184], [5.969, 1.337, 5.212], [4.858, 3.444, 1.774], [7.969, 9.77, 5.136], [3.607, 3.911, 5.598], [0.353, 6.65, 3.318], [8.756, 1.208, 9.878], [8.48, 1.871, 7.086], [8.25, 6.248, 4.175], [0.882, 0.451, 9.684], [4.053, 8.926, 2.222], [0.932, 9.809, 4.204], [1.57, 4.107, 8.084], [10.655, 3.838, 0.287], [3.41, 6.349, 3.226], [3.4, 1.19, 3.031], [2.414, 6.846, 5.87], [9.177, 6.747, 0.746]]}}, "run_times": ["r²SCAN response to a field in our DFT code, 4 runs (99 atoms): 26 to 32 s each on one H100."]}